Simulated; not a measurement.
{"formula": "MgGa2O4", "space_group": "P4_122", "property": "self-trapping of a carrier as a small polaron", "of": {"carrier": "electron"}, "method": {"name": "r²SCAN supercell at one k-point, searched from several distortions in PBEsol, with the carrier's self-interaction avoided by taking its energy from an orbital of the distorted, neutral cell and its forces from a run with a twentieth of it", "program": "VASP 6.6.1, with our DFT code for the permittivities", "known_error": "In 34 cases in oxides and halides, of which only three were free holes, it agreed with measurement on whether a carrier traps itself."}, "notes": ["A starting distortion around a single atom was calculated for Ga, and for no other element.", "Only a few of the crystal's bonds and sites were distorted, so a trap elsewhere isn't ruled out.", "The remaining notes are on the crystal's structure and ground state.", "The gap in r²SCAN is typically 20 to 30% too narrow, by our tests."], "values": {"trapping_energy_eV": 0.0}, "structure": {"cell": {"a": 5.849, "c": 8.264}, "sites": [["Mg", "4a", 0, 0.2448, 0], ["Ga", "4b", 0.5, 0.2427, 0], ["Ga", "4c", 0.2533, 0.2533, 0.375], ["O", "8d", 0.0106, 0.2579, 0.751], ["O", "8d", 0.258, 0.4865, 0.9899]], "relaxed_in": "r²SCAN", "starting_structure": "a calculated one from the Open Quantum Materials Database"}, "ground_state": {"method": "r²SCAN", "program": "our DFT code", "energy_above_hull_meV_per_atom": 0, "magnetic_order": "none"}, "notes_on_the_results": {"notes": ["The supercell has 112 atoms, and its images lie 11.7 Å apart. In that cell, at one mean-value k-point, away from Γ, VASP relaxed three starting distortions with PBEsol, in which none bound the electron, and then the likeliest of them with r²SCAN. In r²SCAN, at that k-point, the undistorted cell's lowest empty orbital is 49% on O and 48% on Ga, counting only what lies within spheres about the atoms, which would miss much of it if it is s-like.", "No self-trapped electron was found. From the likeliest starting structure it spread too far to count as localised in both functionals, even when the forces that it exerts on the atoms were artificially increased. So the trapping energy is given as 0. A large polaron, wider than the cell, isn't ruled out."]}, "run_times": {"this_property": ["Our DFT code, r²SCAN single point (28 atoms, 36 k-points): 18 s on 4 vCPUs (AMD EPYC).", "Our DFT code, r²SCAN DFPT Γ-point phonons, permittivity and Born charges with their ground state (28 atoms, 36 k-points, further k-points of its own for the field's response): 76 s on 16 vCPUs (AMD EPYC).", "pydefect, finite-size charge corrections: 3 s on 4 vCPUs (AMD EPYC)."]}}